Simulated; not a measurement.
{"title": "H₂O breaking the Ge–Ge back bond of (*Ge)₂GeF₂, on Ge(100)-(2×1), with one F on each dimer atom (after 1 F₂)", "sort": "cleavage of a back bond", "process": "chemical etching, by neutral molecules or atoms in a vacuum, with no ions, light or solvent", "equation": "(*Ge)₂GeF₂ + H₂O(g) → (*Ge)GeF₂(OH) + *GeH", "notation": "A star marks an atom that is bound to the rest of the solid, a dot a dangling bond, and (g) one molecule or atom in the gas.", "surface": "Ge(100)-(2×1), with one F on each dimer atom. It was made from the H-ended face, with F in place of each H. The surface had already been through (*Ge)₂(*GeF)GeF + F₂(g) → (*Ge)₂GeF₂ + *GeF₂. Each earlier step gave the lowest such product that a search found, whatever its barrier.", "molecules": ["H₂O, water"], "series": [{"series": "A molecule breaks one of a surface atom's bonds (the proton's relay: none; the surface: Ge(100)-(2×1), with one F on each dimer atom; the site: 1; the bond: to *Ge (a back bond); the atom's end groups: F₂; the atom's bonds to the solid: 2; the earlier steps: 1 × F₂)", "what_changes": "the etchant", "here": "H₂O"}, {"series": "A molecule breaks one of a surface atom's bonds (the etchant: H₂O; the proton's relay: none; the atom's end groups: F₂; the atom's bonds to the solid: 2; the earlier steps: 1 × F₂; the kind of bond: one to the solid)", "what_changes": "the surface and its site", "here": "Ge(100)-(2×1), with one F on each dimer atom; site 1; (*Ge)₂GeF₂; bond to *Ge (a back bond)"}, {"series": "A molecule breaks one of a surface atom's bonds (the etchant: H₂O; the proton's relay: none; the surface: Ge(100)-(2×1), with one F on each dimer atom; the site: 1; the atom's end groups at first: F; the kind of bond: one to the solid; the earlier steps' gas: F₂)", "what_changes": "the number of earlier steps on that atom", "here": "1, (*Ge)₂GeF₂, bond to *Ge (a back bond)"}, {"series": "A molecule breaks one of a surface atom's bonds (the etchant: H₂O; the proton's relay: none; the surface: Ge(100)-(2×1), with one X on each dimer atom; the site: 1; the bond: to *Ge (a back bond); the atom's end groups: X₂; the atom's bonds to the solid: 2; the earlier steps: 1 × X₂)", "what_changes": "the halogen X", "here": "F"}], "method": {"slab": "The slab was cut from the bulk crystal, with 7 atomic layers and an H-capped back. The lowest 2 layers and their H are held. For this record DFT relaxed all but the 32 held atoms of the slab's 82 (Ge₅₆H₁₆F₁₀), in a periodic cell of 11.31 by 11.31 Å at 90° (1.28 nm²) that is 25 Å high. The cell's sides and the held atoms' places were set beforehand, with our DFT code, another plane-wave PAW code.", "dft": "Plane-wave PAW DFT in VASP 6.6.1, with a cutoff of 500 eV, a 2×2 mesh of k-points shifted from Γ by 0.5 and 0.5 of a step, Gaussian smearing of 0.01 eV and a dipole correction. Each gas is one molecule in a box, at the same cutoff. The PAW datasets are VASP's F_GW_new, Ge_GW, Ge_d, H_GW and O_GW_new, whose projectors are applied in real space on slabs. Of an element's two, the one with the d shell as valence is for its atoms in the bonds that the search named, those that leave, those bound to N, O or F before the step, and a gas's. Structures were converged on r²SCAN+rVV10's own forces, to 0.045 eV/Å unless a doubt says otherwise, by our optimiser, in which a learned potential only chooses the next point. Each energy is then a single point from a fresh start, with its total moment held at a whole number. Where a closed shell on a slab had orbitals that polarise easily, or a narrow gap, a start with opposed moments was tried too, and a triplet if that won, if the gap was narrow or, in r²SCAN+rVV10, if one atom had filled and empty levels close together. A molecule with a small gap was tried at other total moments. Other methods began from r²SCAN+rVV10's moments, and on a slab kept an open shell's total. The lowest state is given, and that search can miss a lower one. The values in HSE06-D3(BJ), rev-vdW-DF2 and RPBE are such single points on r²SCAN+rVV10's structures, and not those methods' own minima or saddles. RPBE has no dispersion term, so can put a state that dispersion binds, as it does a large adsorbed molecule, far too high. Short launches in RPBE start each run, seed its spins, and print the charges of r²SCAN+rVV10's orbitals, which they then hold still. Their energies and forces, of which VASP can warn, aren't used. HSE06's exact exchange is on VASP's coarser grid (PRECFOCK = Fast), which by an estimate puts about 1% of such cases off by 0.02 to 0.05 eV, or over 10% of a small value.", "search": "Paths were searched with the potential PET-MAD (PET-MAD-S 1.6, learned from r²SCAN without spin), with D3(BJ) added. From 2 choices of reacting atoms it relaxed 112 poses with the bonds half made, tried to climb from 16 of them to saddles, and drove the bonds from 10 other starts, and found 18 paths, repeats included. 4 of the lowest paths were then tried in DFT. The record gives one that runs downhill from the gas if there is one, and otherwise the lowest, preferring those without side reactions. Each saddle has a negative curvature in DFT, and was followed down on both sides. A lower path, or another reaction altogether, may exist. Any barrier between the gas and the path's start wasn't searched for in DFT. Beside those counts, a second search from 40 new starts, with another learned potential, offered DFT no further path. The lowest product was also sought by a second search, from new starts.", "clusters": "A value “on a cluster” is the slab's in HSE06-D3(BJ), plus the named method's less HSE06-D3(BJ)'s on H14F2Ge6O, which is cut from each structure around the reacting atoms, with H on its 12 cut bonds. A gas is its own cluster. Those runs are PySCF's, all-electron and scalar-relativistic (X2C), with density fitting and no counterpoise correction. The functionals are in x2c-TZVPPall with added diffuse functions, and the VV10 and rVV10 terms are evaluated on densities that were converged without them. Whatever the cluster leaves out, such as most of a molecule's binding by dispersion, stays the hybrid's. As a test of the cut, the change from r²SCAN+rVV10 to HSE06-D3(BJ) in the barrier differs by 0.03 eV between cluster and slab, or 2% of that value. In six steps of deposition, ωB97M-V's values on a cluster lay a mean 0.07 eV (6%) from its values on the whole slab in our DFT code, mostly binding more, and 0.19 eV (25%) for one adsorption.", "zero_point_terms": "They are harmonic, from the vibrations of 11 atoms at and around the reacting bonds, with all the others held. DFT's are from central differences of 0.03 Å, which soften the turning of an X–H, so that a free H₂'s or HF's reads up to about 200i cm⁻¹. "}, "known_errors": ["Where 17 saddles from the same search were set against experiments, mostly for small molecules on silicon and metals, r²SCAN+rVV10's energy from the gas was off by 0.38 eV on average (70% of their mean size), and too low in 16. Against seven measured activation energies of eliminations from silanes, halodisilanes and germanes in the gas, r²SCAN+rVV10 with zero-point terms was off by 0.18 eV on average (8%), and missed our mark on the changes between like reactions (0.28 eV off, or about 100% of their mean size). On those molecules ωB97M-V (7%) and CCSD(T) (5%) met our marks. The highest step of one atom's removal didn't predict the measured activation energies of eight whole etches of Si and SiO₂, and missed our mark. Three of those, all by halogens or their atoms, had a stage for which no path to a stable product was found, and the other five were off by 0.8 eV on average (about 80%). These checks, and any counts of repeated searches, are from calculations in our DFT code, another code. The quickest 26 of 28 steps that were searched afresh in both codes had the same sort of outcome, though in one a search found only a part of the path. Their r²SCAN+rVV10 barriers and other energies differed by a mean 0.018 eV (under 2%), and by at most 0.05 eV but for two reaction energies (0.13 and 0.28 eV), whose searches probably found different products. The other 2 weren't compared.", "In a random 44 steps with a whole barrier, a harder search from another seed moved that by a mean 0.04 eV (3%), and lowered no highest saddle by over 0.05 eV, but in two it found only a barrier 0.3 or 0.5 eV (5 or 48%) higher. Of eight with a partial or stray path, it lowered one by 1.05 eV (75% of those barriers' mean). Of 11 with no barrier, it gave a saddle in one. ", "Energies are electronic ones, extrapolated to no smearing, with no zero-point, thermal or entropy terms and no spin–orbit coupling. They hold for this slab and coverage, and the slab's size wasn't varied for this case.", "A surface that earlier steps prepared may not be in its lowest form. "], "reacting_bonds": {"mechanism_searched": "The reacting Ge atom gains OH, and the Ge atom from which it parts gains H.", "site_and_mechanism": "directly", "bonds_to_form": ["Ge49–O83", "Ge41–H84"], "bonds_to_break": ["O83–H84", "Ge49–Ge41"]}, "outcome": "One saddle was found on the path.", "values": [{"quantity": "barrier", "definition": "The energy of the saddle less that of the path's start.", "eV": {"r²SCAN+rVV10": 1.51, "HSE06-D3(BJ)": 1.59, "rev-vdW-DF2": 1.45, "RPBE": 1.32, "ωB97M-V on a cluster": 1.7}, "agreement": "The slab's 3 methods with dispersion span 0.14 eV, or 9% of r²SCAN+rVV10's value.", "zero_point_term_to_add_eV": {"r²SCAN+rVV10": -0.15}}, {"quantity": "saddle's energy from the gas", "definition": "The energy of the saddle less that of the reactants apart. It's negative where the saddle lies below the gas's level.", "eV": {"r²SCAN+rVV10": 0.72, "HSE06-D3(BJ)": 0.93, "rev-vdW-DF2": 0.78, "RPBE": 1.17, "ωB97M-V on a cluster": 0.96}, "agreement": "The slab's 3 methods with dispersion agree on the sign, and span 0.21 eV, or 29% of r²SCAN+rVV10's value. RPBE, without dispersion, has the same sign as r²SCAN+rVV10.", "zero_point_term_to_add_eV": {"r²SCAN+rVV10": -0.06}}, {"quantity": "reverse barrier", "definition": "The energy of the saddle less that of the path's end.", "eV": {"r²SCAN+rVV10": 0.65, "HSE06-D3(BJ)": 0.71, "rev-vdW-DF2": 0.58, "RPBE": 0.58, "ωB97M-V on a cluster": 0.88}, "agreement": "The slab's 3 methods with dispersion span 0.13 eV, or 20% of r²SCAN+rVV10's value.", "zero_point_term_to_add_eV": {"r²SCAN+rVV10": -0.06}}, {"quantity": "adsorption energy", "definition": "The energy of the path's start less that of the reactants apart. It's negative where the gas binds, before it reacts. Only places near the reacting sites were searched.", "eV": {"r²SCAN+rVV10": -0.79, "HSE06-D3(BJ)": -0.67, "rev-vdW-DF2": -0.67, "RPBE": -0.16, "ωB97M-V on a cluster": -0.73}, "agreement": "The slab's 3 methods with dispersion agree on the sign, and span 0.12 eV, or 15% of r²SCAN+rVV10's value. RPBE, without dispersion, has the same sign as r²SCAN+rVV10.", "zero_point_term_to_add_eV": {"r²SCAN+rVV10": 0.09}}, {"quantity": "reaction energy", "definition": "The energy of the path's end less that of the reactants apart. It's negative where the step releases energy. The product is the minimum in which this path ends, and may not be the lowest.", "eV": {"r²SCAN+rVV10": 0.07, "HSE06-D3(BJ)": 0.21, "rev-vdW-DF2": 0.2, "RPBE": 0.59, "ωB97M-V on a cluster": 0.08}, "agreement": "The slab's 3 methods with dispersion agree on the sign, and span 0.14 eV. RPBE, without dispersion, has the same sign as r²SCAN+rVV10.", "zero_point_term_to_add_eV": {"r²SCAN+rVV10": 0.01}}, {"quantity": "reaction energy to the lowest product found", "definition": "The same equation's energy, to the lowest product of a separate search over sites and conformers, which a learned potential proposed and DFT relaxed. No path to that product was calculated. This case's series take this value. Its route or site: directly. In it Ge42 is bonded to H84, Ge50, Ge37 and Ge34; Ge49 is bonded to O83, F81, F73 and Ge41; O83 is bonded to H85 and Ge49; H84 is bonded to Ge42.", "eV": {"r²SCAN+rVV10": -0.02, "HSE06-D3(BJ)": 0.15, "rev-vdW-DF2": 0.14, "RPBE": 0.53}, "agreement": "The slab's 3 methods with dispersion lie on both sides of zero, and span 0.17 eV."}], "rate_constants": {"about": "log₁₀ of rates in s⁻¹ over one saddle at one site, by harmonic transition-state theory. Each takes its method's energies, and r²SCAN+rVV10's quantum vibrations of the atoms that the zero-point terms cover, with those under 50 cm⁻¹ raised to that. The spread is that of the methods with dispersion. It isn't the whole error, since tunnelling, other paths, anharmonic motion and the other atoms' entropy are left out. None is given where a barrier is too low for the theory, or from a molecule that the method binds by under 3kT. They haven't been checked against measurements, and aren't rates of growth or etching.", "tables": [{"of": "From the gas over the saddle. It's for a free site and an ideal gas at 1 Torr, and holds while adsorbed molecules mostly desorb again. None is given where they would mostly fill the site.", "rates": [{"celsius": 25, "log10_per_second": {"r²SCAN+rVV10": null, "HSE06-D3(BJ)": -12.3, "rev-vdW-DF2": -9.8, "RPBE": -16.4, "ωB97M-V on a cluster": null}}, {"celsius": 250, "log10_per_second": {"r²SCAN+rVV10": -4.2, "HSE06-D3(BJ)": -6.2, "rev-vdW-DF2": -4.8, "RPBE": -8.5, "ωB97M-V on a cluster": -6.6}, "spread_in_decades": 2.4}, {"celsius": 600, "log10_per_second": {"r²SCAN+rVV10": -1.6, "HSE06-D3(BJ)": -2.8, "rev-vdW-DF2": -2.0, "RPBE": -4.2, "ωB97M-V on a cluster": -3.0}, "spread_in_decades": 1.4}]}, {"of": "From the path's start over the saddle. The molecule can desorb instead, so this doesn't rank gases by how readily they react.", "rates": [{"celsius": 25, "log10_per_second": {"r²SCAN+rVV10": -10.4, "HSE06-D3(BJ)": -11.8, "rev-vdW-DF2": -9.4, "RPBE": null, "ωB97M-V on a cluster": -13.6}, "spread_in_decades": 4.2}, {"celsius": 250, "log10_per_second": {"r²SCAN+rVV10": -0.6, "HSE06-D3(BJ)": -1.4, "rev-vdW-DF2": 0.0, "RPBE": null, "ωB97M-V on a cluster": -2.4}, "spread_in_decades": 2.4}, {"celsius": 600, "log10_per_second": {"r²SCAN+rVV10": 4.6, "HSE06-D3(BJ)": 4.1, "rev-vdW-DF2": 4.9, "RPBE": null, "ωB97M-V on a cluster": 3.5}, "spread_in_decades": 1.4}]}, {"of": "Backwards from the path's end over the saddle.", "rates": [{"celsius": 25, "log10_per_second": {"r²SCAN+rVV10": 2.7, "HSE06-D3(BJ)": 1.6, "rev-vdW-DF2": 3.9, "RPBE": 3.8, "ωB97M-V on a cluster": -1.3}, "spread_in_decades": 5.2}, {"celsius": 250, "log10_per_second": {"r²SCAN+rVV10": 7.0, "HSE06-D3(BJ)": 6.4, "rev-vdW-DF2": 7.7, "RPBE": 7.7, "ωB97M-V on a cluster": 4.8}, "spread_in_decades": 2.9}, {"celsius": 600, "log10_per_second": {"r²SCAN+rVV10": 9.3, "HSE06-D3(BJ)": 8.9, "rev-vdW-DF2": 9.7, "RPBE": 9.7, "ωB97M-V on a cluster": 8.0}, "spread_in_decades": 1.7}]}]}, "states": {"about": "All of these are r²SCAN+rVV10's, unless a key names another method. An atom's number is its place in the cell, and a bonded neighbour is any atom within about 1.3 times the sum of the covalent radii, which at a saddle can be a mere contact. Energies count from the surface before the step, with any arriving gas far away. An imaginary wavenumber is from DFT's curvature along a direction that the optimiser's model gave, so its size is roughly a lower limit. Stiff vibrations are the harmonic ones above 1300 cm⁻¹, of the atoms around the reacting bonds alone. A slab's gap and edges are those of the whole thin slab at its k-points, surface states and underside included, so they aren't the material's own. Those points omit Γ, so they can overstate even the slab's gap, and serve only to compare states. Where a molecule has no bound empty level, its LUMO is a state of its box. The dipole is the whole cell's, and is positive where its positive end is on top. Bader's charges are left out where their basins were doubtful, and on a slab with covalent bonds between like atoms, where their signs can mislead. Hirshfeld's are on another scale, and are usually several times smaller. ", "in_order": [{"state": "the surface before the step", "is": "a minimum", "lengths_Å": {"Ge49–Ge41": 2.42}, "bonded_neighbours_Å": {"Ge41": "Ge49 2.42, Ge56 2.45, Ge33 2.45, Ge36 2.45", "Ge49": "F73 1.73, F81 1.78, Ge41 2.42, Ge42 2.42"}, "hirshfeld_charges_e": {"Ge41": -0.01, "Ge49": 0.36}, "gap_eV": {"r²SCAN+rVV10": 1.36, "HSE06-D3(BJ)": 1.75}, "band_edges_from_the_vacuum_eV": {"r²SCAN+rVV10": {"highest_filled": -7.32, "lowest_empty": -5.97}, "HSE06-D3(BJ)": {"highest_filled": -7.62, "lowest_empty": -5.87}}, "dipole_e_Å": -1.81}, {"state": "the arriving gas", "is": "a molecule of H₂O", "lengths_Å": {"O83–H84": 0.96}, "stiff_vibrations_per_cm": [1629, 3778, 3882], "bonded_neighbours_Å": {"O83": "H84 0.96, H85 0.96", "H84": "O83 0.96"}, "hirshfeld_charges_e": {"O83": -0.31, "H84": 0.15}, "homo_lumo_gap_eV": {"r²SCAN+rVV10": 7.19, "HSE06-D3(BJ)": 7.95}}, {"state": "the path's start", "is": "a minimum", "energy_eV": -0.79, "lengths_Å": {"Ge49–O83": 3.01, "Ge41–H84": 3.48, "O83–H84": 0.97, "Ge49–Ge41": 2.43}, "stiff_vibrations_per_cm": [1619, 3681, 3771], "bonded_neighbours_Å": {"Ge41": "Ge56 2.43, Ge49 2.43, Ge33 2.46, Ge36 2.47", "Ge49": "F81 1.72, F73 1.79, Ge41 2.43, Ge42 2.44", "O83": "H84 0.97, H85 0.97", "H84": "O83 0.97"}, "hirshfeld_charges_e": {"Ge41": 0.02, "Ge49": 0.36, "O83": -0.26, "H84": 0.15}, "gap_eV": {"r²SCAN+rVV10": 1.37, "HSE06-D3(BJ)": 1.76}, "dipole_e_Å": -1.54}, {"state": "the saddle", "is": "a saddle", "energy_eV": 0.72, "lengths_Å": {"Ge49–O83": 1.82, "Ge41–H84": 1.72, "O83–H84": 1.33, "Ge49–Ge41": 3.87}, "angles_deg": {"H84–O83–Ge49": 101, "Ge41–Ge49–O83": 50, "O83–H84–Ge41": 176, "Ge49–Ge41–H84": 26}, "imaginary_wavenumber_per_cm": 795, "stiff_vibrations_per_cm": [3430], "bonded_neighbours_Å": {"Ge41": "H84 1.72, Ge56 2.43, Ge33 2.44, Ge36 2.46", "Ge49": "F81 1.71, F73 1.74, O83 1.82, Ge42 2.45", "O83": "H85 0.98, Ge49 1.82", "H84": "Ge41 1.72"}, "hirshfeld_charges_e": {"Ge41": -0.02, "Ge49": 0.51, "O83": -0.19, "H84": 0.02}, "gap_eV": {"r²SCAN+rVV10": 1.39, "HSE06-D3(BJ)": 1.78}, "dipole_e_Å": -1.67}, {"state": "the path's end", "is": "a minimum", "energy_eV": 0.07, "lengths_Å": {"Ge49–O83": 1.77, "Ge41–H84": 1.53, "O83–H84": 2.47, "Ge49–Ge41": 3.78}, "stiff_vibrations_per_cm": [2110, 3610], "bonded_neighbours_Å": {"Ge41": "H84 1.53, Ge56 2.42, Ge36 2.43, Ge33 2.45", "Ge49": "F81 1.71, F73 1.76, O83 1.77, Ge42 2.44", "O83": "H85 0.97, Ge49 1.77", "H84": "Ge41 1.53"}, "hirshfeld_charges_e": {"Ge41": 0.06, "Ge49": 0.5, "O83": -0.28, "H84": -0.07}, "gap_eV": {"r²SCAN+rVV10": 1.45, "HSE06-D3(BJ)": 1.84}, "dipole_e_Å": -1.74}]}, "structures": {"about": "Positions in Å of the reacting groups and the atoms that hold them, with the vacuum along +z. The minima and saddles are r²SCAN+rVV10's. The slab is periodic in its plane, so two bonded atoms may be printed a cell apart.", "the path's start": "Ge33 2.81 5.64 12.70; Ge36 5.67 2.87 12.54; Ge41 4.25 4.18 14.07; Ge42 7.16 7.04 14.03; Ge49 5.48 5.84 15.35; Ge56 3.34 2.28 15.29; F73 4.35 7.23 15.22; F81 5.62 5.81 17.06; O83 2.67 5.46 16.34; H84 2.44 4.77 16.98; H85 2.76 6.27 16.86", "the saddle": "Ge33 2.84 5.57 12.64; Ge36 5.67 2.90 12.58; Ge41 4.35 4.32 14.10; Ge42 7.21 7.12 14.05; Ge49 6.22 6.91 16.28; Ge56 3.37 2.39 15.20; F73 5.73 8.57 16.52; F81 7.13 6.41 17.64; O83 4.63 6.08 16.55; H84 4.55 5.33 15.47; H85 3.90 6.73 16.69", "the path's end": "Ge33 2.85 5.67 12.69; Ge36 5.65 2.79 12.46; Ge41 4.32 4.17 13.95; Ge42 7.16 7.12 14.06; Ge49 5.78 6.94 16.07; Ge56 3.40 2.36 15.28; F73 5.67 8.68 16.33; F81 6.44 6.33 17.52; O83 4.07 6.47 15.98; H84 5.46 4.89 14.68; H85 3.58 6.91 16.70"}, "run_times": ["search for the lowest product with the learned potential PET-MAD and D3(BJ), 2 runs (82 to 85 atoms): 266 to 364 s each on 16 vCPUs (AMD EPYC).", "relaxations with the learned potential PET-MAD and D3(BJ) (82 atoms): 136 s on 8 vCPUs (AMD EPYC).", "search for the step's paths with the learned potential PET-MAD and D3(BJ) (85 atoms): 1,941 s on 16 vCPUs (AMD EPYC).", "starts for a second search with the learned potential PET-MAD and D3(BJ) (85 atoms): 412 s on 8 vCPUs (AMD EPYC).", "searches for saddles and their ends with a learned potential, and not DFT (85 atoms): 19 s on one shared H100.", "first guesses at the step's saddles with the learned potential PET-MAD and D3(BJ) (85 atoms): 255 s on 16 vCPUs (AMD EPYC).", "relaxations with a learned potential, and not DFT (85 atoms): 34 s on one shared H100.", "checks of the proposed structures with the learned potential PET-MAD and D3(BJ) (85 atoms): 16 s on 8 vCPUs (Intel Xeon).", "single points of a molecule or a capped cluster in HSE06-D3(BJ), ωB97M-V, r²SCAN+rVV10, in a triple-zeta basis, in PySCF, 4 runs (20 to 23 atoms): 170 to 325 s each on 16 vCPUs (AMD EPYC, Intel Xeon).", "single points of a molecule or a capped cluster in HSE06-D3(BJ), ωB97M-V, r²SCAN+rVV10, in a triple-zeta basis, in PySCF (3 atoms): 12 s on 8 vCPUs (AMD EPYC)."]}